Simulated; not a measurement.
{"formula": "Pd3S", "space_group": "Cmcm", "property": "surface energy and work function", "of": {"face": "(1 1 2)", "termination": "Pd, with S at 0.41 Å, Pd at 0.80 Å and 2 Pd at 0.90 Å beneath it as cut"}, "method": {"name": "r²SCAN on a slab", "program": "dft", "known_error": "In our r²SCAN tests, work functions were 0.2 eV too low on average and up to 0.7 (37 faces of 16 crystals), and five elements' mean surface energies within 21% of measurement; compounds' are untested."}, "notes": ["The surface stress is rough: in our test on one face of a metal, it went from 0.8 to 1.9 N/m with the mesh and the thickness.", "The cut breaks 20.4 Pd–Pd (2.80 to 2.88 Å) and 8.2 Pd–S (2.30 to 2.39 Å) bonds per nm², for the two new faces together.", "The slab is bare and stoichiometric. A learned potential (PET-OMat) chose its cut and starting positions, from which r²SCAN relaxed it, with its middle held. A reconstruction may have been missed, and no other thickness was tried."], "structure": {"cell": {"a": 7.357, "b": 5.352, "c": 6.411}, "sites": [["Pd", "4a", 0, 0, 0], ["Pd", "8g", 0.1942, 0.3452, 0.25], ["S", "4c", 0, 0.6919, 0.25]], "relaxed_in": "r²SCAN", "starting_structure": "a calculated one from the Materials Project", "slab": {"atoms": 32, "thickness_A": 10.3, "surface_cell": {"a": 4.55, "b": 10.91, "gamma": 99.2}}}, "values": {"surface_energy_J_per_m2": 1.02, "work_function_eV": 5.16, "tensile_surface_stress_averaged_over_directions_N_per_m": 0.5, "outer_atoms_move_out_from_slab_middle_A": {"Pd": -0.82}}, "ground_state": {"method": "r²SCAN", "program": "dft", "energy_above_hull_meV_per_atom": 0, "magnetic_order": "none"}, "run_times": {"this_property": ["The learned potential PET-OMat, first guess at the structure, which DFT may not use (8 atoms): 11 s on 4 vCPUs (AMD EPYC).", "The learned potential PET-OMat, screening and relaxations of candidate slabs, 3 runs (at most 112 atoms): from 49 s (1 face) to 4.5 min (14 faces) on 16 vCPUs (Intel Xeon), summing to 6.1 min.", "r²SCAN relaxation in a fixed cell, 4 runs (cell with vacuum): from 42 s (16 atoms, 64 k-points, 5 steps) to 5.8 min (32 atoms, 32 k-points, 4 steps) on 16 vCPUs, summing to 12 min.", "r²SCAN single point, 8 runs: from 16 s (8 atoms, 1,584 k-points) to 2.3 min (32 atoms, 84 k-points, cell with vacuum) on 16 vCPUs, summing to 6.8 min.", "Together these used 6.7 vCPU-hours.", "These runs were for 4 cuts of its faces together."]}}